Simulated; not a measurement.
{"formula": "VFe8", "space_group": "I4/mmm", "property": "magnetocrystalline anisotropy and orbital moments", "method": {"name": "r²SCAN with spin–orbit coupling, in the projected form, by second variation, summed by tetrahedra, without the spins' canting", "program": "dft", "known_error": "On 20 ferromagnetic metals in our tests, given their measured structures and orders, it had the measured easy direction for 16 and the anisotropy constant within a factor of two for 10, but another order can reverse its sign. r²SCAN has no unique form for spins that can tilt. On 60 random magnets with small cells, in the DFT code but with smearing, older PAW data and coarser k-meshes, the spin–orbit part in its multicollinear form, which we trust less, differed from the projected form's by a median of 21%, and had the other sign for 6."}, "notes": ["In the calculated order, spins are parallel out to 2.47 Å, and opposed in all of the Fe1–V pairs at 2.49 Å and in none of the Fe2–Fe2 pairs at 2.82 Å. An element's sites are numbered as they come in the structure. The real crystal's pattern can be another.", "The anisotropy is for 0 K, and includes the dipolar energy. We haven't tested the orbital moments against measurements.", "The remaining notes are on the crystal's structure and ground state.", "r²SCAN puts the magnetic metals Cr, Fe and Co too low in energy beside many of their compounds, so one that has been made can seem unstable, most of all where that element is among its competing phases.", "r²SCAN can give a metal moments that are too large, or that the real one lacks, and can choose the wrong order."], "caution": "Some of these results are doubtful; see the notes after them.", "structure": {"cell": {"a": 8.524, "c": 2.918}, "sites": [["V", "2a", 0, 0, 0], ["Fe", "8h", 0.3322, 0.3322, 0], ["Fe", "8i", 0.3348, 0, 0]], "relaxed_in": "r²SCAN", "starting_structure": "a calculated one from the Open Quantum Materials Database"}, "values": {"anisotropy_constant_MJ_per_m3": -0.052, "anisotropy_energy_meV_per_magnetic_atom": -0.0039, "easy_plane_at_right_angles_to": "c", "direction_is_clear_of_the_k_point_error": false, "spin_magnetisation_T": 1.96, "orbital_moments_μB": {"spins along c": {"V": -0.028, "Fe1": 0.047, "Fe2": 0.049}, "spins along a": {"V": -0.027, "Fe1": 0.047, "Fe2": 0.049}}}, "ground_state": {"method": "r²SCAN", "program": "dft", "energy_above_hull_meV_per_atom": 11, "magnetic_order": "ferrimagnetic"}, "notes_on_the_results": {"notes": ["Spin–orbit coupling is added to the collinear state by second variation. In r²SCAN the spin moments within atomic spheres are V −1.76, Fe1 2.62, Fe2 2.67 μB. The magnetic atoms are taken to be those of V, Fe1 and Fe2.", "The spins come out lying in the plane at right angles to c. Along c they cost 0.0039 meV per magnetic atom more, so K = −0.052 MJ/m³, to within about 0.053 from the k-points and how they are summed. K is too near its error, so which direction is easier isn't settled.", "In meV per magnetic atom, the energy along a less that along c is made of −0.0112 from spin–orbit coupling in second variation with smearing, −0.0077 from removing the smearing and +0.0151 from the dipolar fields between the atoms (without a sample's shape). Half the change in each element's spin–orbit energy is V +0.0011, Fe −0.0121. That splits what two elements cause together equally between them, and would add up to the first part if second order were exact. The shares leave out what removing the smearing adds, so they are at best a rough guide to which element causes the anisotropy.", "Orbital moments are means over a site's atoms, projected on orthogonalised (Löwdin) atomic orbitals, in second variation, and positive where parallel to the atom's spin.", "The anisotropy field 2|K|/M would be 0.067 T, but no field, magnetic hardness or energy product is given as a value, since K's sign isn't settled.", "The dipolar part is summed over the spin density of the run without spin–orbit coupling. It leaves out each atom's field on itself, taking an atom to be all the points that lie nearest to it. With touching spheres as the atoms, it would be +0.0150 meV per magnetic atom, in place of +0.0151.", "In its projected form, r²SCAN sees the spin density only along the direction that is being tested, so a tilt of the spins away from that direction has no exchange field. Symmetry lets the spins cant when they lie along some of these directions. The projected form leaves out the energy of that canting, which can exceed the whole anisotropy, and reverse its sign.", "The finest k-mesh has 3,000 points. The directions' energies are summed on it by tetrahedra, which have no smearing but converge more slowly with the k-mesh. The density, the spin and orbital moments and the elements' shares have a Gaussian smearing of 0.1 eV. The PAW data and the cutoff, of 561 eV, are the defaults of the DFT code."]}, "run_times": {"this_property": ["r²SCAN single point (9 atoms, 375 k-points, spin-polarised): 19 s on 4 vCPUs (Intel Xeon).", "NumPy and SciPy, dipolar sum over the spin density: 5 s on 4 vCPUs (Intel Xeon).", "r²SCAN single point with force-theorem magnetic anisotropy, continued from the converged state (9 atoms, 375 k-points, 3,000-point k-mesh for the non-self-consistent bands, spin-polarised): 3.6 min on 4 vCPUs (Intel Xeon).", "Together these used 16 vCPU-minutes."]}}